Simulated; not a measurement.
{"property": "core-level binding energies and their shifts (XPS)", "surface": "amorphous InGaZnO₄ with 6.9 OH per nm²", "species": "MoO2Cl2 (dichlorodioxomolybdenum), after a reaction on the surface. It is split into ClMoO2 (bonded to the surface's O) and Cl (bonded to the surface's Ga). Within the adsorbate 1 Mo–Cl bond opened. Within the slab 1 Ga–O bond opened.", "structure_from": "r²SCAN+rVV10 in our DFT code relaxed it, after a search with a learned potential. That search was for the whole adsorbate and met this product on the way, so other products may lie lower, and the barrier to it wasn't calculated. In that functional it lies at -2.18 eV from the clean slab and the free adsorbate.", "series": ["Core levels of the products of the adsorption of compounds of Mo on amorphous InGaZnO₄ with 6.9 OH per nm², changing the ligands", "Core levels of the products of the adsorption of MoO2Cl2 on hydroxylated amorphous oxides, changing the oxide"], "slab": "The slab was cut from a glass that the learned potential PET-MAD-S 1.6 quenched from the melt, and that r²SCAN+rVV10 relaxed to zero stress. Its lower part is held, and carries three split water molecules. That potential placed the water, and annealed the slab, and r²SCAN+rVV10 then chose among several forms. Here its cell has 57 O, 12 Zn, 12 In, 12 Ga, 14 H, Mo and 2 Cl in all, on 1.16 nm², which makes 0.86 of the added species per nm². This is one patch of 1.2 nm² of one glass, whose sites differ from each other and from other patches'. The clean face is metastable, as a rearranged form of a slab of 105 atoms lies about 0.4 eV lower in r²SCAN+rVV10.", "definition": "A binding energy is the energy that takes one electron out of that atom's core shell, with the other electrons relaxed and the nuclei held, as in the main line of an X-ray photoelectron spectrum (XPS). It counts from the clean face's vacuum level, with the substrate's own lines held where they are on the clean face, as spectra are aligned in practice. A measured spectrum counts from the sample's Fermi level, and so lies several eV lower, so it's the distances between the lines here, the substrate's included, that compare with one. A shift is this line less the other, so that a positive one is a higher binding energy. Its initial-state part is the change in the depth of the shell's Kohn–Sham level without a hole, and its final-state part is the rest, which is negative where the hole is better screened. Satellites, multiplets and vibrations are left out.", "method": "Plane-wave PAW DFT in VASP 6.6.1, in r²SCAN, HSE06 and PBEsol, all on that one structure, with a cutoff of 450 eV, real-space projectors, Gaussian smearing of 0.05 eV, the Γ point, and the Coulomb kernel cut off across the vacuum. The PAW files are O, Zn, In_d, Ga_d, H, Mo_sv and Cl_GW. Each energy is the difference of two self-consistent total energies, with and without the hole (ΔSCF). The hole is spherical and has no spin, and the rest of the core is frozen. The runs have no spin. The electron leaves the slab. Our own classical correction turns the thin slab, with a hole in every cell, into a thick solid with one hole. It treats the hole as a charge in a layered dielectric (after Komsa and Pasquarello, Phys. Rev. Lett. 110, 095505, 2013), whose permittivity is the slab's own answer to a field in r²SCAN. With a hole the bands' fillings are held, with few or no empty bands, so VASP's warnings of too few bands and of their order are expected. The energy is minimised until a step gains under 3 meV, or for at most 16 steps (twice, if those still gain over 30), in PBEsol from the ground state's orbitals, and then in each other functional from the last one's. That aims at the state which grows out of the ground state, though where the hole pulls an empty level down, electrons can drift into it. Charges are Bader's, from critic2, and count the hole's own. They're only a rough guide to a shift, since a hole makes its atom's basin swell, and the border between two atoms of one element moves easily. So a species' gain of Bader electrons overstates what the hole draws from the slab, most of all where its atom is bonded to the surface. A bond here is a distance within about 0.4 Å of the sum of two covalent radii.", "scale": "", "known_errors": "Our lab check was on OH, water and small molecules on oxides, half of them on TiO₂. r²SCAN missed 14 measured shifts between two lines of one element in one sample by 0.30 eV on average, or 11% of their mean size (HSE06 by 0.31 eV and PBEsol by 0.29 eV), and by 1.1 at most, and had the right sign in 14 of the 14 of 0.2 eV or more. It missed 4 distances between lines of unlike elements by 0.34 eV on average, or 0.16% (HSE06 by 0.26 eV and PBEsol by 0.53 eV), and by 0.5 at most. That met our own marks. It had no case like this one, with such a species on this sort of substrate, so these values' errors may be larger. A transition metal's own line in a compound is less sure: r²SCAN missed 6 measured shifts of Ti, Cr, Fe and Co between gases by 0.45 eV on average, or 18% (HSE06 by 0.30 eV). The scale of Mo, Ga, In and Zn is set in a metallic crystal, and carries over to other materials less well. On such scales r²SCAN's binding energies of gases were off from measurements by -0.1 to +0.1 eV for Sn, -1.2 to -0.3 eV for Ti, -1.1 to -0.3 eV for Cr, +0.3 to +0.4 eV for Fe and +0.2 to +0.9 eV for Co (at most 0.3%), and no other element was tested. A distance between such a line and another element's has that error too, and shifts between like compounds should be surer. On the molecules by which we chose the PAW files, r²SCAN's shifts differed on average from those of all-electron PySCF, whose whole core relaxes, by 0.17 eV for Mo (3%; 4 molecules; 0.04 eV in the final-state part alone), 0.09 eV for Cl (3%; 7 molecules; 0.03 eV in the final-state part alone), 0.03 eV for O (2%; 8 molecules; 0.05 eV in the final-state part alone), 0.04 eV for Ga (2%; 4 molecules; 0.29 eV in the final-state part alone), 0.04 eV for In (2%; 3 molecules; 0.08 eV in the final-state part alone) and 0.14 eV for Zn (6%; 3 molecules; 0.29 eV in the final-state part alone). In tests on a few insulators and semiconductors, a line moved by 0.03 eV on average and 0.16 at most with the holes twice as far apart, at the same coverage (21 holes, in PBEsol); by 0.03 eV on average and 0.10 at most with a thicker slab (9 holes, in PBEsol); by 0.01 eV on average and 0.08 at most with a finer k-mesh (15 holes, in PBEsol); by 0.03 eV on average and 0.13 at most with a cutoff of 600 eV and exact projectors (9 holes, in r²SCAN). Between our thin slabs of one compound, the distance of the substrate's own lines from each other varies by up to about 0.4 eV (0.7 in SrTiO₃). No shift of a surface species from a free molecule was checked against measurements, and such a one also has the error of the face's vacuum level. The lines are for this coverage, and include the field of the species in the other cells. In three PBEsol tests outside metals, a quarter of the coverage moved a line by 0.14 to 0.37 eV, or 14 to 27% of the species' change to the vacuum level. A line also depends on its structure: bonds 0.02 Å shorter moved one molecule's Hf 4f by 0.22 eV.", "substrate": {"about": "Its own lines are of a hole on one atom near the clean slab's middle, which is only 5 Å under its outermost atoms, moved by their initial-state shifts to the mean of that element's atoms there.", "binding_energy_eV": {"In 3d5/2": {"r²SCAN": 448.97, "HSE06": 449.05, "PBEsol": 448.82}, "Ga 2p3/2": {"r²SCAN": 1121.72, "HSE06": 1121.84, "PBEsol": 1121.49}, "Zn 2p3/2": {"r²SCAN": 1025.85, "HSE06": 1025.97, "PBEsol": 1025.75}, "O 1s": {"r²SCAN": 534.55, "HSE06": 534.54, "PBEsol": 534.64}}, "standard_deviation_of_those_atoms'_levels_in_r²SCAN_eV": {"In": 0.35, "Ga": 0.36, "Zn": 0.21, "O": 0.43}, "electronic_permittivity_in_the_slab's_middle_in_r²SCAN": 4.0, "change_of_the_vacuum_level_from_the_clean_face's_in_r²SCAN_eV": 0.56}, "lines": [{"line": "Mo 3d5/2", "atom": "Mo1", "which_is": "Mo in ClMoO2, bonded to 2 O and Cl, and to O of the surface", "atoms_like_it_with_itself": 1, "bond_lengths_ang": {"O": [1.68, 1.71], "Cl": [2.27], "surface O": [1.85]}, "height_over_the_clean_face's_outermost_heavy_atom_ang": 0.6, "rerun": "So r²SCAN and HSE06 were run again from r²SCAN's own ground state, which stops sooner, with less of that transfer, and those are the values here. Where a transfer is real, the first value may be the better one. PBEsol's correction for the images takes the new dipole too. At first r²SCAN gave 237.26 eV.", "doubt": "Its energy was slow to settle, probably as electrons drifted into a level that the hole pulls down. So every functional's value may include some or all of that transfer, and a measured line may be split, or lie higher. The functionals differ by over 1 eV, which is far more than usual.", "binding_energy_eV": {"r²SCAN": 237.48, "HSE06": 238.32, "PBEsol": 236.91}, "shifts": [{"from": "free MoO2Cl2's Mo bonded to 2 O and 2 Cl", "eV": {"r²SCAN": -2.13, "HSE06": -1.95, "PBEsol": -2.23}, "initial-state_part_in_r²SCAN_eV": -0.69, "final-state_part_in_r²SCAN_eV": -1.44}], "in_r²SCAN": {"bader_charge_without_and_with_the_hole_e": [2.56, 2.26], "species'_gain_of_bader_electrons_with_the_hole": 0.49, "correction_for_the_hole's_images_already_included_eV": 2.92}}, {"line": "Cl 2p3/2", "atom": "Cl2", "which_is": "Cl, bonded to Ga of the surface", "atoms_like_it_with_itself": 1, "bond_lengths_ang": {"surface Ga": [2.18]}, "height_over_the_clean_face's_outermost_heavy_atom_ang": 1.0, "binding_energy_eV": {"r²SCAN": 203.51, "HSE06": 203.56, "PBEsol": 203.44}, "shifts": [{"from": "free MoO2Cl2's Cl bonded to Mo", "eV": {"r²SCAN": -3.04, "HSE06": -3.03, "PBEsol": -3.13}, "initial-state_part_in_r²SCAN_eV": -2.16, "final-state_part_in_r²SCAN_eV": -0.88}], "in_r²SCAN": {"bader_charge_without_and_with_the_hole_e": [-0.64, 0.09], "species'_gain_of_bader_electrons_with_the_hole": 0.22, "correction_for_the_hole's_images_already_included_eV": 2.96}}, {"line": "O 1s", "atom": "O3", "which_is": "O in ClMoO2, bonded to Mo", "atoms_like_it_with_itself": 2, "bond_lengths_ang": {"Mo": [1.71]}, "hydrogen_bonds": ["accepted from O, 1.88 Å from the H"], "height_over_the_clean_face's_outermost_heavy_atom_ang": -0.2, "binding_energy_eV": {"r²SCAN": 536.02, "HSE06": 536.12, "PBEsol": 536.03}, "shifts": [{"from": "the substrate's own line", "eV": {"r²SCAN": 1.48, "HSE06": 1.59, "PBEsol": 1.39}, "initial-state_part_in_r²SCAN_eV": 1.37, "final-state_part_in_r²SCAN_eV": 0.11}, {"from": "free MoO2Cl2's O bonded to Mo", "eV": {"r²SCAN": -2.37, "HSE06": -2.32, "PBEsol": -2.43}, "initial-state_part_in_r²SCAN_eV": -1.09, "final-state_part_in_r²SCAN_eV": -1.28}], "in_r²SCAN": {"bader_charge_without_and_with_the_hole_e": [-0.89, -0.58], "species'_gain_of_bader_electrons_with_the_hole": 0.3, "range_of_the_like_atoms'_initial-state_shifts_from_this_one_eV": [0.0, 0.14], "correction_for_the_hole's_images_already_included_eV": 2.93}}, {"line": "Cl 2p3/2", "atom": "Cl4", "which_is": "Cl in ClMoO2, bonded to Mo", "atoms_like_it_with_itself": 1, "bond_lengths_ang": {"Mo": [2.27]}, "height_over_the_clean_face's_outermost_heavy_atom_ang": 2.5, "binding_energy_eV": {"r²SCAN": 204.48, "HSE06": 204.62, "PBEsol": 204.43}, "shifts": [{"from": "free MoO2Cl2's Cl bonded to Mo", "eV": {"r²SCAN": -2.07, "HSE06": -1.97, "PBEsol": -2.14}, "initial-state_part_in_r²SCAN_eV": -0.99, "final-state_part_in_r²SCAN_eV": -1.08}], "in_r²SCAN": {"bader_charge_without_and_with_the_hole_e": [-0.5, 0.14], "species'_gain_of_bader_electrons_with_the_hole": 0.25, "correction_for_the_hole's_images_already_included_eV": 3.14}}, {"line": "O 1s", "atom": "O5", "which_is": "surface O bonded to Zn and Ga, and to Mo of the species", "atoms_like_it_with_itself": 1, "bond_lengths_ang": {"Zn": [1.96], "Ga": [2.07], "species Mo": [1.85]}, "height_over_the_clean_face's_outermost_heavy_atom_ang": -0.6, "binding_energy_eV": {"r²SCAN": 536.32, "HSE06": 536.36, "PBEsol": 536.37}, "shifts": [{"from": "the substrate's own line", "eV": {"r²SCAN": 1.77, "HSE06": 1.82, "PBEsol": 1.72}, "initial-state_part_in_r²SCAN_eV": 1.6, "final-state_part_in_r²SCAN_eV": 0.17}], "in_r²SCAN": {"bader_charge_without_and_with_the_hole_e": [-1.14, -0.74], "correction_for_the_hole's_images_already_included_eV": 2.87}}, {"line": "Ga 2p3/2", "atom": "Ga6", "which_is": "surface Ga bonded to 3 O, and to Cl of the species", "atoms_like_it_with_itself": 1, "bond_lengths_ang": {"O": [1.82, 1.85, 1.9], "species Cl": [2.18]}, "height_over_the_clean_face's_outermost_heavy_atom_ang": -1.1, "binding_energy_eV": {"r²SCAN": 1122.53, "HSE06": 1122.68, "PBEsol": 1122.27}, "shifts": [{"from": "the substrate's own line", "eV": {"r²SCAN": 0.81, "HSE06": 0.83, "PBEsol": 0.78}, "initial-state_part_in_r²SCAN_eV": 0.48, "final-state_part_in_r²SCAN_eV": 0.33}], "in_r²SCAN": {"bader_charge_without_and_with_the_hole_e": [1.83, 2.2], "correction_for_the_hole's_images_already_included_eV": 2.78}}], "agreement_of_the_functionals": {"shifts_whose_sign_they_agree_on": 7, "shifts_whose_sign_they_disagree_on": 0, "their_mean_span": "0.15 eV, or 7% of the shifts' mean size"}, "clean_face's_top_atoms'_binding_energies_in_r²SCAN_eV": ["O bonded to H, Ga and In, 2.7 Å deep: 535.99", "O bonded to H, Ga and In, 0.3 Å deep: 537.20", "Ga bonded to 4 O, 2.0 Å deep: 1121.90", "Ga bonded to 4 O, 2.5 Å deep: 1122.23", "O bonded to H and Ga, 0.0 Å deep: 536.09", "O bonded to H and Ga, 0.4 Å deep: 536.46", "O bonded to H and 2 Zn, 1.8 Å deep: 536.45", "O bonded to H, In and Zn, 0.5 Å deep: 535.83", "Ga bonded to 5 O, 1.8 Å deep: 1122.26"], "structure": {"about": "In Å, with z along the outward normal. The atoms with lines are numbered, and the rest of the species and the slab's nearest atoms follow.", "cell_ang": [[10.829, 0.0, 0.0], [0.318, 10.751, 0.0], [0.0, 0.0, 25.0]], "atoms": ["Mo1 0.00 0.00 0.00", "Cl2 -4.16 -0.45 0.45", "O3 1.37 -0.66 -0.80", "Cl4 -0.48 -1.11 1.92", "O5 -1.42 0.26 -1.16", "Ga6 -4.65 -0.39 -1.67", "O 0.44 1.54 0.51", "O -6.33 -1.00 -2.02", "O -4.19 1.27 -2.35", "H 1.97 -2.34 -1.40", "O -3.38 -1.52 -2.52", "Zn -2.39 1.84 -1.79", "Ga -1.50 -1.24 -2.58", "H -6.95 -0.57 -1.43", "H -0.08 0.75 -3.12", "H 1.67 2.15 -1.59", "O -0.59 0.08 -3.61", "O -0.93 -2.31 -0.98", "O 2.01 -3.20 -1.84", "H -1.68 -2.52 -0.41", "O 1.19 2.08 -2.43", "Ga -4.03 -3.18 -3.12", "Ga -5.49 2.62 -2.51", "O -5.24 -0.84 -4.91", "H -0.39 4.69 -0.38", "O -2.58 3.47 -0.72", "O -1.72 3.01 -3.24"]}, "run_times": ["the ground state of a slab in VASP, in PBEsol and then r²SCAN and then HSE06, with its answer to a field (110 atoms): 2,675 s on 16 vCPUs (AMD EPYC).", "a core hole of a slab in VASP, in PBEsol and then r²SCAN and then HSE06, 6 runs (110 atoms): 1,444 to 2,092 s each on 16 vCPUs (AMD EPYC, Intel Xeon).", "a core hole of a slab in VASP, in r²SCAN and then HSE06 (110 atoms): 1,712 s on 16 vCPUs (Intel Xeon)."]}